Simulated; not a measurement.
{"formula": "LiAuBr4", "space_group": "P2_1/c", "property": "one free layer's structure and bands, and the energy to peel it off the crystal", "method": {"name": "r²SCAN+rVV10, with HSE06 for the gap that is marked so", "program": "dft", "known_error": "In our tests its exfoliation energies lay within the wide scatter of measurements for three crystals and 35% under the one measurement for a fourth, the gaps of 11 monolayers were on average a fifth narrower than tunnelling spectra give on a substrate (which itself narrows them), and the ionisation energies of three dichalcogenides were within 0.15 eV of the usual values on a substrate, so that with the narrow gaps their affinities came out 0.4 to 0.6 eV too large, while wide-gap BN's ionisation energy was 1.5 eV too small. Those tests were all without HSE06."}, "notes": ["Here k is in the reciprocal vectors of the layer's cell.", "The layer's other figures leave out spin–orbit coupling.", "The shortest contact between the crystal's layers is Br–Br.", "The layer was relaxed with about 14 Å of vacuum between its images, keeping its symmetry, and wasn't tested for distortions or unstable vibrations. Its cell is converged to about 0.3% by its stress, with any steps made between relaxations in fixed cells.", "The space group and the ground state are the bulk crystal's, as are the sizes of the errors in the later notes, though their warnings about the method hold for the layer too.", "The remaining notes are on the crystal's structure and ground state.", "In our tests on compounds of Rh, Ir, Pd, Pt or Au with oxygen or a halogen, the gap in r²SCAN+rVV10 was typically 30 to 50% narrower than HSE06's, which may itself be too wide."], "caution": "Some of these results are doubtful; see the notes after them.", "structure": {"free_layer": {"layer_group_in_its_standard_setting": "p-1", "cell": {"a": 4.017, "b": 6.621, "gamma": 96.87}, "columns": ["element", "x", "y", "height_Å"], "atoms": [["Li", 0.0, 0.0, 0.0], ["Au", 0.5, 0.5, 0.0], ["Br", 0.1513, 0.3023, -1.668], ["Br", 0.4963, 0.8041, -1.403], ["Br", 0.5037, 0.1959, 1.403], ["Br", 0.8487, 0.6977, 1.668]], "relaxed_in": "r²SCAN+rVV10"}, "bulk_crystal": {"cell": {"a": 6.584, "b": 4, "c": 13.41, "beta": 116.29}, "sites": [["Li", "2a", 0, 0, 0], ["Au", "2d", 0.5, 0, 0.5], ["Br", "4e", 0.1927, 0.162, 0.8601], ["Br", "4e", 0.2984, 0.5016, 0.1164]], "relaxed_in": "r²SCAN+rVV10", "starting_structure": "a calculated one from the Open Quantum Materials Database"}}, "values": {"exfoliation_energy_meV_per_Å2": 12.9, "exfoliation_energy_meV_per_atom": 57, "layer_band_gap_eV": 1.46, "layer_gap_is_direct": null, "layer_least_direct_gap_eV": 1.49, "layer_least_direct_gap_at": "k = (0, 0.5)", "layer_band_gap_hse06_eV": 2.26, "layer_band_gap_with_spin_orbit_eV": 1.41, "layer_ionisation_energy_eV": 7.2, "layer_electron_affinity_eV": 5.74, "layer_magnetic_order": "none", "layer_thickness_between_outermost_nuclei_Å": 3.34, "layer_strain_when_freed_percent": {"least": -5.7, "greatest": 6.3}, "layer_spacing_in_the_crystal_Å": 6.01, "shortest_contact_between_layers_Å": 3.54}, "ground_state": {"method": "r²SCAN+rVV10", "program": "dft", "energy_above_hull_meV_per_atom": 0, "magnetic_order": "none"}, "notes_on_the_results": {"notes": ["The layer's gap comes out indirect, with its valence top at Γ and its conduction bottom at k = (0, 0.5), but by under 0.1 eV, too little for the method to settle.", "In HSE06, by the DFT code, at the same positions and without spin–orbit coupling, the layer's gap is 2.26 eV, direct or nearly so. The crystal's gap in HSE06 is 1.83 eV.", "In the DFT code's r²SCAN+rVV10, the layer's gap is 1.41 eV with spin–orbit coupling and 1.46 eV without.", "The remaining notes are on the crystal's structure and ground state.", "Learned potentials relaxed some other structures of this formula and put them higher, and DFT didn't calculate them, so one may still be lower."]}, "run_times": {"this_property": ["r²SCAN+rVV10 single point, 13 runs: from 9 s (6 atoms, 15 k-points, cell with vacuum) to 31 s (12 atoms, 72 k-points) on 4 vCPUs, summing to 3.8 min.", "r²SCAN+rVV10 single point (12 atoms, 72 k-points): 10 s on 16 vCPUs (AMD EPYC).", "r²SCAN+rVV10 relaxation in a fixed cell, 8 runs (6 atoms, 24 k-points, cell with vacuum): from 5 s to 9 s (both of those: 4 steps) on 16 vCPUs, summing to 55 s.", "r²SCAN+rVV10 single point with band energies, 2 runs (6 atoms, 24 k-points, bands at 78 k-points, cell with vacuum): 6 to 8 s each on 16 vCPUs (AMD EPYC).", "r²SCAN+rVV10 single point with band energies, 2 runs (6 atoms, 24 k-points, bands at 32 k-points, cell with vacuum): 18 to 19 s each on 4 vCPUs (AMD EPYC).", "HSE06 single point with band energies (6 atoms, 30 k-points, bands at 3 k-points): 16 s on 32 vCPUs (AMD EPYC).", "HSE06 single point (12 atoms, 48 k-points): 19 s on 16 vCPUs (AMD EPYC).", "r²SCAN+rVV10+SOC single point with band energies (6 atoms, 15 k-points, bands at 16 k-points, cell with vacuum): 11 s on 16 vCPUs (AMD EPYC).", "Together these used 55 vCPU-minutes."]}}